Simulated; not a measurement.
{"material": "amorphous SiO₂/largely crystalline HfO₂ with an oxide layer of P, at 3.6×10¹⁴ cations/cm²", "family": "thinner and thicker dipole layers between amorphous silica and largely crystalline hafnia", "design": {"dopant": "P", "codopant": null, "share": 50, "cations": 4}, "added_cations_1e14_per_cm2": {"P": 3.63}, "method": "Learned potentials made this structure. NEP89 quenched the two films, and PET-MAD relaxed them, and then, with every mass set to 25 u, melted the middle of the stack at 5000 K, held it at 3200 K for 4.5 ps, cooled it to 1400 K in 9 ps and then to 100 K, and relaxed it. r²SCAN at 500 eV (PAW, Γ point, dipole correction) then relaxed it for up to 12 steps, towards 0.12 eV/Å. Atoms tagged 0 stayed where the potentials put them, and those tagged 2 moved as one body. The undoped stacks' and crystalline oxides' values were calculated beforehand in the DFT code, with the same PAW files. A threshold shift is the vacuum step of a blank, which is the same stack with a layer of HfO₂, less this stack's. In trials with P alone, at eight cations a cell, no chain of bonds joined the silica to the hafnia in 3 of 16 cells. The shift of such a cell is that of two separate faces with the oxide between them, and not of a bonded gate stack. The blank's layer has as many cations as this one. What HSE06 adds to the blank is taken from a blank with eight. No cell was tested for whether bonds still join the silica to the hafnia.", "check_against_measurements": "At this dose the method failed its check. With La, Al and Y, mean shifts from the blank were 0.165 V off, where predicting no shift gives 0.166, though the three came out in the measured order. From the stack with no layer, which wasn't the check's zero, they were 0.05 V off. The measured values were interpolated or scaled from other doses, and the other elements and quantities are unchecked at this one. No measured shift was compared for P.", "limits": "There is no silicon channel, gate metal or fixed charge, and the layer was put at the interface by hand. The potentials have no explicit long-range electrostatics. PET-MAD's energies favour large dipoles more than r²SCAN's do, so it probably exaggerates differences between layers. The slab's free faces can set its gap. The melt's height is fixed by an assumed volume for each oxide, which the added thickness mostly repeats.", "note": "This is one small glass. Its step scatters from glass to glass by 0.6 to 1.2 V, depending on the layer, so only the mean of many is a prediction. A state's shares are as the DFT code divides it among the atoms, and another division would give other shares.", "zero_of_the_shifts": "The blank only adds HfO₂ to HfO₂, which should shift nothing, yet its vacuum step lies 0.21 ± 0.05 V from that of the stack with no layer, for an unknown cause. So the zero of these shifts is unsure by about that much, and those from the blank were mostly more negative than the measured ones.", "threshold_shift_of_all_cells_V": {"mean": -0.43, "standard_error": 0.091, "cells": 123, "mean_from_the_stack_with_no_layer": -0.207}, "r2SCAN": {"vacuum_step_hafnia_less_silica_eV": -1.671, "slab_gap_eV": 3.931, "highest_filled_state_shares": {"O": 0.95, "Si": 0.02, "Hf": 0.02, "P": 0.02}, "lowest_empty_state_shares": {"O": 0.39, "Si": 0.0, "Hf": 0.6, "P": 0.0}, "threshold_shift_V": 0.128, "largest_force_left_eV_per_angstrom": 0.107, "dopants": {"P": {"effective_coordination_number": 3.92, "oxygen_bond_angstrom": 1.535, "share_of_its_oxygens_on_Si": 0.38, "share_of_its_oxygens_on_Hf": 0.56}}, "Si_O_Si_bridges": 44, "oxygens_on_one_Si": 8, "O_O_bonds": 0}, "structure_from_the_learned_potentials": {"cell_angstrom": [10.5, 10.5, 29.0], "elements": "O Si Si Si O O O Si O O O O O O O Si O O Si Si O O Si O O Si O O Si O Si O Si O Si O O O Si O O O O O Si Si O O O Si O O O O Si O O Si O O O O O Si O Si O Si Si Si O O O O O Hf O Hf O O Hf Hf Hf Hf Hf O O O Hf O O O O Hf O Hf O O O O O O O O O O O O O Hf O Hf Hf O Hf Hf O O O O Hf Hf O O O Hf O O Hf O Hf Hf Hf O O O Hf O O O O Hf O O P O O P O O O O P O O O O P", "tags": "11101010011010101100010010001110100001111110111101101010100001010011101011112111111121212122222122121222122212212221111121112221112222112212212111111111111111", "positions_angstrom": [[1.787, 8.065, 12.652], [6.735, 9.678, 10.711], [2.398, 6.719, 11.959], [6.634, 8.382, 7.737], [5.759, 1.477, 13.246], [3.826, 2.789, 9.052], [6.002, 8.498, 11.544], [9.465, 2.589, 8.504], [0.504, 2.255, 8.041], [9.918, 6.991, 13.134], [1.89, 6.743, 10.362], [0.215, 10.23, 7.998], [5.827, 0.519, 10.768], [9.564, 5.928, 6.317], [8.15, 10.188, 11.411], [0.152, 10.073, 6.363], [1.608, 3.178, 10.864], [6.23, 3.142, 11.164], [8.408, 1.641, 6.068], [4.251, 2.934, 7.512], [5.741, 6.997, 7.739], [5.441, 1.807, 15.718], [5.97, 5.375, 7.66], [7.142, 5.053, 6.596], [6.248, 5.844, 11.53], [5.689, 0.572, 6.33], [8.088, 7.968, 7.193], [10.138, 7.206, 8.628], [0.359, 2.067, 10.962], [1.49, 5.483, 12.617], [5.749, 4.6, 10.607], [8.391, 1.663, 7.702], [3.24, 3.176, 10.535], [6.766, 9.087, 9.179], [2.854, 0.858, 6.375], [1.548, 0.157, 5.703], [4.211, 0.313, 5.66], [1.1, 0.805, 10.222], [0.26, 6.927, 10.074], [9.373, 4.404, 13.119], [6.225, 7.413, 13.78], [10.268, 9.689, 12.988], [4.082, 4.582, 10.721], [4.683, 4.481, 7.213], [0.195, 8.277, 12.47], [5.582, 7.13, 12.281], [7.211, 5.353, 14.439], [9.539, 2.508, 10.104], [3.076, 2.492, 6.45], [8.749, 0.282, 15.56], [10.063, 5.65, 10.851], [6.43, 4.784, 9.095], [10.338, 8.259, 10.886], [9.149, 4.119, 8.108], [8.321, 4.2, 14.35], [2.651, 0.53, 7.986], [3.98, 6.857, 12.261], [9.586, 7.378, 7.094], [9.504, 0.503, 5.669], [8.792, 3.213, 5.669], [6.974, 1.133, 5.479], [3.847, 2.059, 11.532], [6.045, 9.573, 6.824], [5.44, 1.798, 11.673], [5.433, 1.809, 7.366], [8.686, 4.574, 6.614], [10.078, 1.566, 12.297], [9.123, 0.242, 12.614], [10.338, 5.553, 12.468], [1.196, 0.878, 8.62], [9.13, 1.694, 16.199], [10.424, 8.464, 6.197], [10.202, 0.866, 18.443], [3.112, 2.738, 17.804], [1.457, 2.716, 19.869], [8.294, 6.863, 18.029], [10.204, 1.3, 21.706], [3.268, 4.092, 19.34], [4.901, 8.177, 19.851], [6.825, 5.5, 17.845], [4.959, 1.764, 17.762], [10.188, 4.185, 19.501], [10.207, 9.585, 19.494], [6.76, 9.282, 19.46], [6.704, 5.079, 23.094], [1.467, 5.234, 19.334], [4.955, 9.031, 23.459], [6.771, 2.831, 17.835], [4.955, 7.663, 21.988], [7.873, 7.214, 15.854], [3.2, 3.828, 21.508], [6.704, 6.546, 21.7], [10.207, 3.828, 21.511], [10.203, 5.077, 23.097], [3.202, 1.299, 21.703], [8.214, 1.322, 18.049], [4.951, 3.781, 23.459], [1.456, 9.027, 23.46], [6.614, 8.013, 17.969], [10.203, 6.547, 21.704], [6.174, 0.447, 18.617], [1.456, 3.78, 23.471], [1.453, 0.97, 23.521], [8.454, 0.974, 23.52], [7.384, 2.888, 14.399], [8.45, 6.225, 23.518], [6.711, 3.826, 21.511], [4.955, 0.972, 23.513], [4.933, 2.738, 19.733], [4.954, 2.413, 21.987], [6.711, 9.076, 21.505], [1.667, 1.313, 18.365], [1.453, 7.662, 21.986], [1.453, 6.224, 23.518], [8.454, 7.664, 21.986], [1.808, 6.498, 17.701], [7.783, 10.251, 16.73], [1.544, 10.472, 19.888], [9.302, 4.314, 15.654], [1.38, 7.919, 19.598], [10.204, 10.324, 23.091], [3.063, 9.123, 19.354], [3.556, 0.309, 18.344], [8.531, 2.772, 19.788], [3.206, 6.548, 21.704], [6.706, 10.327, 23.09], [10.206, 9.076, 21.504], [8.391, 10.461, 19.696], [6.784, 4.13, 19.374], [8.488, 7.95, 19.802], [1.453, 2.415, 21.995], [8.456, 2.417, 21.993], [3.203, 10.324, 23.09], [8.459, 3.782, 23.47], [0.049, 3.351, 17.605], [8.552, 5.332, 19.574], [3.203, 5.076, 23.095], [6.707, 1.298, 21.7], [10.057, 9.705, 15.5], [4.956, 6.224, 23.521], [8.457, 9.03, 23.461], [5.051, 6.634, 18.009], [3.203, 9.076, 21.503], [3.429, 5.358, 17.683], [6.679, 6.668, 15.09], [1.404, 9.935, 17.189], [5.418, 6.529, 15.92], [5.787, 2.563, 14.417], [1.05, 7.711, 16.115], [4.975, 3.743, 14.101], [10.058, 5.729, 17.562], [1.3, 4.971, 16.089], [0.384, 8.99, 16.563], [5.01, 5.297, 19.609], [8.295, 0.372, 13.996], [9.876, 8.53, 17.704], [3.337, 7.848, 17.792], [10.472, 4.529, 16.609]]}, "structure_after_r2SCAN": {"cell_angstrom": [10.5, 10.5, 29.0], "elements": "O Si Si Si O O O Si O O O O O O O Si O O Si Si O O Si O O Si O O Si O Si O Si O Si O O O Si O O O O O Si Si O O O Si O O O O Si O O Si O O O O O Si O Si O Si Si Si O O O O O Hf O Hf O O Hf Hf Hf Hf Hf O O O Hf O O O O Hf O Hf O O O O O O O O O O O O O Hf O Hf Hf O Hf Hf O O O O Hf Hf O O O Hf O O Hf O Hf Hf Hf O O O Hf O O O O Hf O O P O O P O O O O P O O O O P", "tags": "11101010011010101100010010001110100001111110111101101010100001010011101011112111111121212122222122121222122212212221111121112221112222112212212111111111111111", "positions_angstrom": [[1.82, 8.107, 12.625], [6.735, 9.74, 10.68], [2.472, 6.783, 11.923], [6.634, 8.382, 7.737], [5.894, 1.582, 13.203], [3.826, 2.789, 9.052], [5.904, 8.61, 11.473], [9.465, 2.589, 8.504], [0.504, 2.255, 8.041], [10.009, 6.929, 13.106], [1.965, 6.834, 10.324], [0.215, 10.23, 7.998], [5.88, 0.614, 10.701], [9.564, 5.928, 6.317], [8.134, 10.201, 11.448], [0.152, 10.073, 6.363], [1.632, 3.164, 10.87], [6.278, 3.216, 11.145], [8.408, 1.641, 6.068], [4.251, 2.934, 7.512], [5.741, 6.997, 7.739], [5.655, 2.069, 15.64], [5.97, 5.375, 7.66], [7.142, 5.053, 6.596], [6.277, 5.931, 11.458], [5.689, 0.572, 6.33], [8.088, 7.968, 7.193], [10.138, 7.206, 8.628], [0.389, 2.048, 10.956], [1.619, 5.5, 12.549], [5.759, 4.653, 10.597], [8.391, 1.663, 7.702], [3.262, 3.197, 10.536], [6.766, 9.087, 9.179], [2.854, 0.858, 6.375], [1.548, 0.157, 5.703], [4.211, 0.313, 5.66], [1.13, 0.792, 10.217], [0.328, 6.963, 10.044], [9.514, 4.38, 13.015], [6.454, 7.554, 13.605], [10.171, 9.596, 13.056], [4.095, 4.614, 10.701], [4.683, 4.481, 7.213], [0.218, 8.261, 12.468], [5.631, 7.218, 12.212], [7.392, 5.523, 14.444], [9.558, 2.483, 10.106], [3.076, 2.492, 6.45], [8.994, 0.626, 15.55], [10.182, 5.646, 10.786], [6.43, 4.784, 9.095], [10.362, 8.265, 10.884], [9.149, 4.119, 8.108], [8.497, 4.36, 14.285], [2.651, 0.53, 7.986], [4.04, 6.917, 12.274], [9.586, 7.378, 7.094], [9.504, 0.503, 5.669], [8.792, 3.213, 5.669], [6.974, 1.133, 5.479], [3.903, 2.106, 11.543], [6.045, 9.573, 6.824], [5.502, 1.869, 11.638], [5.433, 1.809, 7.366], [8.686, 4.574, 6.614], [10.148, 1.507, 12.292], [9.136, 0.241, 12.635], [10.474, 5.534, 12.389], [1.196, 0.878, 8.62], [9.208, 2.134, 16.044], [10.424, 8.464, 6.197], [10.514, 1.323, 18.214], [3.402, 3.226, 17.659], [1.749, 3.241, 19.702], [8.581, 7.331, 17.83], [10.506, 1.835, 21.53], [3.548, 4.595, 19.169], [5.209, 8.704, 19.669], [7.112, 5.972, 17.695], [5.237, 2.239, 17.651], [10.485, 4.7, 19.325], [10.513, 10.062, 19.311], [7.095, 9.768, 19.263], [7.006, 5.614, 22.919], [1.747, 5.752, 19.134], [5.257, 9.566, 23.284], [7.041, 3.329, 17.679], [5.257, 8.198, 21.813], [8.117, 7.55, 15.639], [3.502, 4.364, 21.333], [7.006, 7.082, 21.524], [10.509, 4.364, 21.336], [10.505, 5.613, 22.922], [3.504, 1.835, 21.528], [8.5, 1.829, 17.971], [5.253, 4.317, 23.284], [1.758, 9.563, 23.285], [6.894, 8.459, 17.791], [10.505, 7.083, 21.529], [6.503, 0.967, 18.503], [1.758, 4.316, 23.296], [1.755, 1.506, 23.346], [8.756, 1.509, 23.344], [7.534, 3.072, 14.253], [8.752, 6.761, 23.343], [7.013, 4.362, 21.336], [5.257, 1.507, 23.338], [5.226, 3.257, 19.585], [5.256, 2.948, 21.812], [7.013, 9.611, 21.33], [1.961, 1.8, 18.239], [1.755, 8.198, 21.81], [1.755, 6.76, 23.343], [8.756, 8.2, 21.811], [2.101, 6.945, 17.465], [8.216, 10.549, 16.83], [1.827, 10.987, 19.754], [9.557, 4.689, 15.5], [1.668, 8.433, 19.515], [10.506, 10.86, 22.916], [3.34, 9.609, 19.19], [3.869, 0.81, 18.242], [8.838, 3.279, 19.608], [3.508, 7.084, 21.528], [7.008, 10.863, 22.915], [10.508, 9.612, 21.329], [8.719, 10.967, 19.6], [7.064, 4.632, 19.207], [8.798, 8.456, 19.595], [1.755, 2.951, 21.82], [8.758, 2.952, 21.817], [3.505, 10.859, 22.915], [8.761, 4.318, 23.294], [0.341, 3.801, 17.438], [8.856, 5.842, 19.4], [3.505, 5.612, 22.92], [7.009, 1.834, 21.525], [10.48, 10.318, 15.449], [5.258, 6.76, 23.346], [8.759, 9.566, 23.286], [5.327, 7.118, 17.856], [3.505, 9.611, 21.328], [3.708, 5.817, 17.491], [6.919, 6.917, 14.956], [1.79, 10.322, 17.167], [5.658, 6.885, 15.794], [5.956, 2.749, 14.288], [1.412, 8.213, 15.868], [5.124, 3.899, 13.928], [10.333, 6.171, 17.342], [1.556, 5.397, 15.861], [0.763, 9.454, 16.433], [5.282, 5.804, 19.447], [8.387, 0.506, 14.047], [10.264, 8.908, 17.532], [3.605, 8.298, 17.648], [10.743, 4.956, 16.414]]}, "run_times": ["melt and quench of 2 cells with the learned potential PET-MAD, 64 runs (158 atoms): 2,179 to 6,415 s each on 4 vCPUs (AMD EPYC, Intel Xeon).", "r²SCAN relaxation, 128 runs (158 atoms): 103 to 735 s each on 16 vCPUs (AMD EPYC, Intel Xeon).", "HSE06 single point, 4 runs (158 atoms): 361 to 470 s each on 16 vCPUs (AMD EPYC)."]}